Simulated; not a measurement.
{"formula": "Na2NiRh2S6", "space_group": "C2/m", "property": "electric field gradients and quadrupole couplings", "method": {"name": "r²SCAN", "program": "our DFT code", "known_error": "In our tests on 74 crystals, 83 quadrupole couplings of various elements lay typically 10% from the measured ones, and within 25% four times in five, though small ones can be far off."}, "notes": ["The gradients are for atoms at rest. Vzz is the tensor's principal value of largest size. A coupling is the size of eQVzz/h, for the isotope's tabulated quadrupole moment Q (Stone, IAEA, INDC(NDS)-0833, 2021). A site's number counts its element's sites in the structure's order.", "The gradient at Ni is less sure than the known error says. In our repeats of gradients over 0.3 × 10²¹ V/m² that passed our other checks, our DFT code's and VASP's sizes differed by over a quarter at 17 of 48 sites of Ni and 12 of 44 of Ir, against 4% of all others."], "caution": "Some of these results are doubtful; see the notes after them.", "values": {"sites": {"Na": {"Vzz_1e21_V_per_m2": -0.4, "asymmetry": 0.14, "Vzz_axis": "at 50° to its shortest bond (to S)", "isotope": "23Na", "quadrupole_coupling_size_MHz": 1.01, "highest_NQR_line_MHz": 0.509}, "Ni": {"Vzz_1e21_V_per_m2": 1.95, "asymmetry": 0.94, "isotope": "61Ni", "quadrupole_coupling_size_MHz": 7.65, "highest_NQR_line_MHz": 4.36}, "Rh": {"Vzz_1e21_V_per_m2": 3.65, "asymmetry": 0.33}, "S1": {"Vzz_1e21_V_per_m2": 4.81, "asymmetry": 0.87, "isotope": "33S", "quadrupole_coupling_size_MHz": 8.07, "highest_NQR_line_MHz": 4.52}, "S2": {"Vzz_1e21_V_per_m2": -4.36, "asymmetry": 0.88, "isotope": "33S", "quadrupole_coupling_size_MHz": 7.31, "highest_NQR_line_MHz": 4.1}}}, "structure": {"cell": {"a": 6.077, "b": 10.516, "c": 6.757, "beta": 107.69}, "sites": [["Na", "4g", 0, 0.1676, 0], ["Ni", "2c", 0, 0, 0.5], ["Rh", "4h", 0, 0.3324, 0.5], ["S", "4i", 0.259, 0, 0.3144], ["S", "8j", 0.2242, 0.1617, 0.6847]], "relaxed_in": "r²SCAN", "starting_structure": "a calculated one from the Alexandria database"}, "ground_state": {"method": "r²SCAN", "program": "our DFT code", "energy_above_hull_meV_per_atom": 28, "magnetic_order": "none"}, "notes_on_the_results": {"notes": ["Where the asymmetry is near 1, Vzz's sign and axis say little.", "The remaining notes are on the crystal's structure and ground state.", "At its size, the gap in r²SCAN is typically 20 to 40% too narrow, by our tests, and can be under half the real one."]}, "run_times": {"this_property": ["Our DFT code, r²SCAN single point with electric field gradients (11 atoms, 180 k-points): 15 s on 4 vCPUs (Intel Xeon)."]}}